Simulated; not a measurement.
{"series": "Ni(CH3CH(CH2)CH3)Cl* → Ni(CH3C(CH2)CH3)Cl* + H* (CH3CH(CH2)CH3 is isobutyl, C4H9), on the clean faces of conductors", "what_changes": "the face", "about": "These values are gathered from the members' own records, and the series may have further members that aren't given here. A pair of members is compared in the methods that have both. The methods disagree on it if two put it in opposite orders, each by more than any stated margin, and it's otherwise too close to tell if one is within that margin. Signs are counted likewise. A percentage is null where the mean size is within the margin. Agreement between methods doesn't show that they're right.", "quantities": [{"quantity": "the reaction's energy, in eV", "methods_and_checks": ["Plane-wave PAW DFT. rev-vdW-DF2 made the structures and vibrations, from starts that learned potentials proposed, and r²SCAN+rVV10, optB88-vdW and RPBE are single points on those structures. optB88-vdW is close kin to rev-vdW-DF2, so their agreement shows little, and RPBE has no dispersion, so it binds large fragments too weakly. A star marks what is adsorbed. Each fragment is alone in its cell on a clean face, where a film that grows is crowded and rough. Energies are electronic, with no zero-point energy unless they say so. Against 9 binding energies of H, O and small molecules on Ru, Rh and Ir, derived from measurements, the mean absolute error was 0.33 eV (29% of the mean size) in rev-vdW-DF2, 0.49 (43%) in r²SCAN+rVV10, 0.33 (29%) in optB88-vdW and 0.29 (25%) in RPBE. In rev-vdW-DF2, all of them were too strong. RPBE's error is mostly that of NH₃ and two alkanes, which it binds too weakly or not at all. In rev-vdW-DF2, 7 differences between them of over 0.2 eV (0.61 on average) were 25% off, and 100% had the right sign. So rev-vdW-DF2 missed our pass mark (0.2 eV and 25%, with differences under 50% off and 85% right in sign). Trends between faces are barely tested. No measured case had a halogen, a precursor or a large ligand, or was on Mo or a compound. In all 26 whole reactions that were checked against tabulated enthalpies (of metal halides, carbonyls and RuO₄), all four methods put the way from the gaseous precursor to the film too far uphill, by a mean 1.6 to 1.9 eV a molecule (47% to 57% of the mean size). Their spread doesn't show this error, and how it's shared among the steps is unknown."], "members": [{"member": "NiAl(100)", "note": "Ni(CH3C(CH2)CH3)Cl* is 0.15 eV higher in rev-vdW-DF2 in the lowest pose found with no bond past the usual limit.", "rev-vdW-DF2": -0.3, "r²SCAN+rVV10": -0.28, "optB88-vdW": -0.35, "RPBE": -0.1}, {"member": "NiAl(110)", "rev-vdW-DF2": -0.34, "r²SCAN+rVV10": -0.42, "optB88-vdW": -0.28, "RPBE": -0.33}, {"member": "Ni₂Al₃(10-11)", "rev-vdW-DF2": -0.11, "r²SCAN+rVV10": -0.15, "optB88-vdW": -0.11, "RPBE": -0.13}], "agreement": {"margin": 0.05, "all methods but RPBE": {"on_each_member's_sign": {"agree": 3, "disagree": 0}, "on_each_pair's_order": {"agree": 2, "disagree": 1}}, "all methods": {"on_each_member's_sign": {"agree": 3, "disagree": 0}, "on_each_pair's_order": {"agree": 1, "disagree": 1, "too_close_to_tell": 1}}, "r²SCAN+rVV10 against rev-vdW-DF2": {"on_each_member's_sign": {"agree": 3, "disagree": 0}, "on_each_pair's_order": {"agree": 2, "disagree": 0, "too_close_to_tell": 1}, "mean_difference": -0.0333, "mean_absolute_difference_as_percent_of_the_mean_size": 18.7, "mean_absolute_difference_in_changes_between_members_as_percent_of_their_mean_size": 43.5}, "optB88-vdW against rev-vdW-DF2": {"on_each_member's_sign": {"agree": 3, "disagree": 0}, "on_each_pair's_order": {"agree": 2, "disagree": 0, "too_close_to_tell": 1}, "mean_difference": 0.00333, "mean_absolute_difference_as_percent_of_the_mean_size": 14.7, "mean_absolute_difference_in_changes_between_members_as_percent_of_their_mean_size": 47.8}, "RPBE against rev-vdW-DF2": {"on_each_member's_sign": {"agree": 3, "disagree": 0}, "on_each_pair's_order": {"agree": 1, "disagree": 0, "too_close_to_tell": 2}, "mean_difference": 0.0633, "mean_absolute_difference_as_percent_of_the_mean_size": 30.7, "mean_absolute_difference_in_changes_between_members_as_percent_of_their_mean_size": 95.7}}}, {"quantity": "the barrier, as the rise from the reactants to the highest of them, the top and the products, in eV", "methods_and_checks": ["Plane-wave PAW DFT. rev-vdW-DF2 made the structures and vibrations, from starts that learned potentials proposed, and r²SCAN+rVV10, optB88-vdW and RPBE are single points on those structures. optB88-vdW is close kin to rev-vdW-DF2, so their agreement shows little, and RPBE has no dispersion, so it binds large fragments too weakly. A star marks what is adsorbed. Each fragment is alone in its cell on a clean face, where a film that grows is crowded and rough. Energies are electronic, with no zero-point energy unless they say so. Against 15 barriers of small molecules on Ru, Rh, Ir and NiAl, derived from measurements (three are those of functionals that match molecular beams, one of them RPBE), the mean absolute error was 0.41 eV (46% of the mean size) in rev-vdW-DF2, 0.50 (55%) in r²SCAN+rVV10, 0.35 (39%) in optB88-vdW and 0.16 (18%) in RPBE. On average rev-vdW-DF2 put the 7 from the gas 0.56 eV (77%) too low, the 5 splittings on the surface 0.29 eV (31%) too low and the 3 recombinations 0.28 eV (22%) too high. In rev-vdW-DF2, 29 differences between them of over 0.2 eV (0.87 on average) were 58% off, and 86% had the right sign. So rev-vdW-DF2 missed our pass mark (0.2 eV and 25%, with differences under 50% off and 85% right in sign). RPBE met it. Trends between faces are barely tested. No measured case had a halogen, a precursor or a large ligand, or was on Mo or a silicide. In all 26 whole reactions that were checked against tabulated enthalpies (of metal halides, carbonyls and RuO₄), all four methods put the way from the gaseous precursor to the film too far uphill, by a mean 1.6 to 1.9 eV a molecule (47% to 57% of the mean size). Their spread doesn't show this error, and how it's shared among the steps is unknown."], "members": [{"member": "NiAl(100)", "note": "Ni(CH3C(CH2)CH3)Cl* is 0.15 eV higher in rev-vdW-DF2 in the lowest pose found with no bond past the usual limit. ", "rev-vdW-DF2": 0.32, "r²SCAN+rVV10": 0.24, "optB88-vdW": 0.4, "RPBE": 0.38}, {"member": "NiAl(110)", "rev-vdW-DF2": 0.43, "r²SCAN+rVV10": 0.43, "optB88-vdW": 0.47, "RPBE": 0.51}, {"member": "Ni₂Al₃(10-11)", "rev-vdW-DF2": 0.3, "r²SCAN+rVV10": 0.24, "optB88-vdW": 0.35, "RPBE": 0.38}], "agreement": {"margin": 0.05, "all methods but RPBE": {"on_each_member's_sign": {"agree": 3, "disagree": 0}, "on_each_pair's_order": {"agree": 2, "disagree": 0, "too_close_to_tell": 1}}, "all methods": {"on_each_member's_sign": {"agree": 3, "disagree": 0}, "on_each_pair's_order": {"agree": 2, "disagree": 0, "too_close_to_tell": 1}}, "r²SCAN+rVV10 against rev-vdW-DF2": {"on_each_member's_sign": {"agree": 3, "disagree": 0}, "on_each_pair's_order": {"agree": 2, "disagree": 0, "too_close_to_tell": 1}, "mean_difference": -0.0467, "mean_absolute_difference_as_percent_of_the_mean_size": 13.3, "mean_absolute_difference_in_changes_between_members_as_percent_of_their_mean_size": 61.5}, "optB88-vdW against rev-vdW-DF2": {"on_each_member's_sign": {"agree": 3, "disagree": 0}, "on_each_pair's_order": {"agree": 2, "disagree": 0, "too_close_to_tell": 1}, "mean_difference": 0.0567, "mean_absolute_difference_as_percent_of_the_mean_size": 16.2, "mean_absolute_difference_in_changes_between_members_as_percent_of_their_mean_size": 30.8}, "RPBE against rev-vdW-DF2": {"on_each_member's_sign": {"agree": 3, "disagree": 0}, "on_each_pair's_order": {"agree": 2, "disagree": 0, "too_close_to_tell": 1}, "mean_difference": 0.0733, "mean_absolute_difference_as_percent_of_the_mean_size": 21.0, "mean_absolute_difference_in_changes_between_members_as_percent_of_their_mean_size": 15.4}}}]}